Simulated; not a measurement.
{"fragment": "Ti(CH3)Cl3", "formula": "TiCH3Cl3", "covered_by": "CH3CH(CH2)CH3*, 5 in the cell, or 3.6 a nm²", "abbreviations": {"CH3CH(CH2)CH3": "isobutyl, C4H9"}, "face": "Al₃Ti(110)", "about": "Part of a network of reactions for the thermal atomic layer deposition of Al3Ti on itself. The slab was cut from the crystal at rev-vdW-DF2's lattice (a = 3.833, c = 8.610 Å), and is 8.1 Å thick, with its lowest 57% of atoms held and Al outermost. In rev-vdW-DF2 it had the lowest surface energy of 23 endings of 9 low-index faces that aren't polar, each in its smallest cell, at chemical potentials midway between those of the film's equilibria with its two neighbouring solids. In rev-vdW-DF2's tests of this slab with Cl, CO and an adatom, a finer k-mesh than the energies' moved an energy of adsorption by up to 0.03 eV (1.9%), a wider cell (where the site was the same) by 0.007 eV (0.5%), and more held layers by 0.07 eV (4.5%), where the percentages are of those energies' mean size.", "method": "Plane-wave PAW DFT in our DFT code. rev-vdW-DF2 made the structures and vibrations, from starts that learned potentials proposed, and r²SCAN+rVV10, optB88-vdW and RPBE are single points on those structures. optB88-vdW is close kin to rev-vdW-DF2, so their agreement shows little. RPBE has no dispersion, so it binds large fragments too weakly, to the slab and to each other. A star marks what is adsorbed. Energies are electronic, with no zero-point energy unless they say so. PET-MAD ran with D3 dispersion. The slab is Al66Ti18, with its lowest 48 atoms held, in a cell of 1.40 nm² by 30 Å, with a dipole correction. Its k-mesh is 2×2 shifted for structures and 3×3 shifted for energies, which are extrapolated from a Gaussian smearing of 0.2 eV. Each energy had a search for lower electronic states. rev-vdW-DF2's also tested for a magnet, and the other methods have spin only where it found one. In a bond or a structure the slab's atoms are marked (s) and the layer's (l), and z is from the slab's highest atom under the layer alone. Atoms count as bonded within 1.22 times the sum of their covalent radii plus 0.1 Å, and hollows of different stacking aren't told apart. Wavenumbers are with the slab held still, so by the reduced mass the stretch of a bond to one of its atoms is too low, by up to about half where that atom is much the lighter. The layer is held still too, so the stretch of a heavy atom's bond to one of its light atoms can be several times too low. The layer's copies are spectators, and whatever the equation names is added to them. Every structure has that same count, which stay whole on the slab but are arranged anew, and its energy is taken against the layer alone, as its own search arranged it, which needn't be the lowest way. What is added can squeeze the spectators into the rest of a small cell, which can cost more than on a wide face at this coverage. Only a metal atom that is added, bare or in a complex, may bond to spectators, and not if one of its ligands is their like. Any other bond to one counts as another species, and so as another step. Whether such a layer would form, or last at a process's temperature, isn't tested here.", "the_layer_alone_in_rev-vdW-DF2": {"copies_by_their_bonds": {"C to 1 Al": 5}}, "known_errors": ["Against 9 binding energies of H, O and small molecules on Ru, Rh and Ir, derived from measurements, the mean absolute error was 0.33 eV (29% of the mean size) in rev-vdW-DF2, 0.49 (43%) in r²SCAN+rVV10, 0.33 (29%) in optB88-vdW and 0.29 (25%) in RPBE. In rev-vdW-DF2, all of them were too strong. RPBE's error is mostly that of NH₃ and two alkanes, which it binds too weakly or not at all. In rev-vdW-DF2, 7 differences between them of over 0.2 eV (0.61 on average) were 25% off, and 100% had the right sign. So rev-vdW-DF2 missed our pass mark (0.2 eV and 25%, with differences under 50% off and 85% right in sign). Trends between faces are barely tested. No measured case had a halogen, a precursor or a large ligand, or was on Mo or a compound.", "In all 26 whole reactions that were checked against tabulated enthalpies (of metal halides, carbonyls and RuO₄), all four methods put the way from the gaseous precursor to the film too far uphill, by a mean 1.6 to 1.9 eV a molecule (47% to 57% of the mean size). Their spread doesn't show this error, and how it's shared among the steps is unknown.", "That check is of clean faces. Among spectators only two values were checked, water's binding among O on Ru and CO's barrier to burning among O on Rh (with 0.44 of a layer, against the measured 0.5), and the mean absolute error was 0.18 eV (20% of the mean size) in rev-vdW-DF2, 0.33 (37%) in r²SCAN+rVV10, 0.18 (21%) in optB88-vdW and 0.27 (30%) in RPBE. These are too few for a pass.", "A lower arrangement may exist. A fragment that is no step's reactant has seldom had such a start.", "Of 161 random states and tops on covered faces, a search twice as long from another seed found one lower by over 0.1 eV for 29 (18%), by 1.12 eV at most, and only a higher one for 25. It found one for 1 of the 2 that had none.", "In 14 random cases with no spin in the narrower cells, VASP's r²SCAN+rVV10 gave the saddles' heights over their two ends within 0.008 eV of this program's on average (1.0% of their mean size), and 0.04 eV at worst."], "search": "The learned potential PET-MAD relaxed 56 starts, and then 32 changes to the lowest. The starts brought the free molecule down onto the layer or into a hole in it, or took its poses from the clean face, so a lower form may lie behind a barrier. One more had DFT's state on the clean face, held while the spectators settled. Some were set aside, as one of the slab's atoms left its site (1 start). Another learned potential relaxed the lowest again. DFT relaxed 6 of the proposed structures.", "reaction": "Ti(CH3)Cl3(g) → Ti(CH3)Cl3*", "its_energy_eV": {"covered": {"rev-vdW-DF2": -0.56, "r²SCAN+rVV10": -0.55, "optB88-vdW": -0.77, "RPBE": 0.31, "range": "1.08 eV, 197% of their mean size (0.22 eV without RPBE)", "signs": "differ, but only by RPBE's"}, "clean": {"rev-vdW-DF2": -2.25, "r²SCAN+rVV10": -2.34, "optB88-vdW": -2.25, "RPBE": -0.92}}, "rise_from_the_clean_face_eV": {"rev-vdW-DF2": 1.69, "r²SCAN+rVV10": 1.78, "optB88-vdW": 1.48, "RPBE": 1.23, "range": "0.55 eV, 36% of their mean size (0.30 eV without RPBE)", "signs": "agree"}, "in_rev-vdW-DF2": {"bonded": "it lies clear of the slab", "bonded_on_the_clean_face": "Ti to 4 Al and 1 Ti; C to 1 Al; Cl to 1 Al (×3)", "bonds_to_the_slab_Å": "none, and the nearest contact is 3.68 Å", "own_bonds_Å": {"Ti1–C2": 2.04, "C2–H3": 1.1, "C2–H4": 1.1, "C2–H5": 1.1, "Ti1–Cl6": 2.2, "Ti1–Cl7": 2.22, "Ti1–Cl8": 2.2}, "bader_charge_e": -0.11, "bader_charges_e": {"Ti1": 1.86, "C2": -0.43, "H3": 0.03, "H4": 0.03, "H5": 0.03, "Cl6": -0.53, "Cl7": -0.57, "Cl8": -0.53}, "work_function_eV": {"the_layer_alone": 4.36, "with_it": 4.44}, "wavenumbers_cm-1": "18 22 30 35 41 54 106 110 121 147 158 185 348 429 436 514 521 541 1096 1350 1352 2924 3018 3020", "to_the_nearest_spectators_Å": ["Cl6–H(l) 2.85", "Cl8–H(l) 2.93", "Cl7–H(l) 3.16"], "structure_Å": "Ti1 0.00 0.00 5.39; C2 1.17 1.32 6.42; H3 1.09 1.10 7.49; H4 0.82 2.35 6.21; H5 2.22 1.21 6.08; Cl6 -2.02 0.28 6.20; Cl7 0.18 0.54 3.25; Cl8 0.84 -1.98 5.86; H(l) -3.21 0.02 3.63; H(l) 1.80 -2.59 3.16; H(l) 2.61 2.43 3.93"}, "notes": ["Ti(CH3)Cl3* is bound differently on the clean face (Ti to 4 Al and 1 Ti; C to 1 Al; Cl to 1 Al (×3)), so the two faces' values are of unlike states."], "run_times": ["a search for a fragment's layers with the learned potential PET-MAD (214 atoms): 10,254 s on 16 vCPUs (AMD EPYC).", "anneals by molecular dynamics, and relaxations with a learned potential, and not DFT (149 atoms): 94 s on one shared H100.", "relaxations with a learned potential, and not DFT, 2 runs (149 to 157 atoms): 1 to 2 s each on one shared H100.", "rev-vdW-DF2 relaxation of a slab in our DFT code, 10 runs (149 to 157 atoms): 114 to 707 s each on 16 vCPUs (AMD EPYC, Intel Xeon).", "rev-vdW-DF2 single point on a slab in our DFT code, with a search for lower electronic states, 4 runs (149 to 157 atoms): 58 to 365 s each on 16 vCPUs (AMD EPYC, Intel Xeon).", "a search for a fragment's poses with the learned potential PET-MAD (92 atoms): 869 s on 16 vCPUs (Intel Xeon).", "a search for a fragment's poses among spectators with the learned potential PET-MAD (157 atoms): 812 s on 16 vCPUs (Intel Xeon).", "a search for spectators' places around a held fragment with the learned potential PET-MAD (157 atoms): 392 s on 16 vCPUs (Intel Xeon).", "r²SCAN+rVV10 single point on a slab in our DFT code, with a search for lower electronic states, 2 runs (149 to 157 atoms): 146 to 311 s each on 16 vCPUs (AMD EPYC, Intel Xeon).", "optB88-vdW single point on a slab in our DFT code, with a search for lower electronic states, 2 runs (149 to 157 atoms): 107 to 116 s each on 16 vCPUs (Intel Xeon).", "RPBE single point on a slab in our DFT code, with a search for lower electronic states, 2 runs (149 to 157 atoms): 55 to 67 s each on 16 vCPUs (AMD EPYC, Intel Xeon).", "rev-vdW-DF2 force constants of an adsorbate by finite differences in our DFT code, 2 runs (157 atoms): 571 to 578 s each on 16 vCPUs (Intel Xeon)."]}